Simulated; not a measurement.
{"defect": "Al in place of As (an antisite)", "place": "5.1 Å into the In₀.₅Al₀.₅As from interface 1, the (001) interface of In₀.₅Ga₀.₅As under In₀.₅Al₀.₅As", "stack": "In₀.₅Al₀.₅As on In₀.₅Ga₀.₅As(001)", "series": ["Al on the As site of In₀.₅Al₀.₅As in a stack of In₀.₅Al₀.₅As on In₀.₅Ga₀.₅As(001), by its depth at interface 1, the (001) interface of In₀.₅Ga₀.₅As under In₀.₅Al₀.₅As"], "model": "The clean cell has 192 atoms and is 11.8 × 11.8 Å in the plane. It repeats 19 Å of In₀.₅Ga₀.₅As and 16 Å of In₀.₅Al₀.₅As, with no vacuum. The cell is a coherent (001) superlattice of 19 Å of In₀.₅Ga₀.₅As and 16 Å of In₀.₅Al₀.₅As, with InP's r²SCAN lattice constant in the plane (a = 5.907 Å). The In₀.₅Ga₀.₅As is stretched by 0.3%. The In₀.₅Al₀.₅As is stretched by 0.3%. An alloy is ordered, so that each site's four neighbours have their sublattice's mean composition, and its band edges differ somewhat from a random one's. It was built from the ideal lattices, and r²SCAN relaxed its atoms and its period.", "method": "Plane-wave PAW DFT in our DFT code, with waves that fade out about a cutoff of 510 eV and end at 561, the one k-point (¼, ¼, ¼) and 0.01 eV of Gaussian smearing. The meta-GGA r²SCAN and the screened hybrid HSE06 each relaxed all the atoms, at a fixed lattice. The learned potential PET-MAD, which knows no charge, relaxed 46 starts near this site and proposed 10 forms. Rough neutral single points, and then the relaxed states' orbitals, suggested which charges could be stable with the Fermi level between about -0.2 and 1.2 eV on HSE06's scale below. No charge past ±4 was tried, nor past ±2 in a cell that differs from the clean one only by an O atom or an added H. r²SCAN relaxed the likeliest forms, and some that were built by rule, with the charge +4, +3, +2, +1, 0, −1 or −2. In each charge that it held, it also relaxed any new form among the lowest two that another learned potential found from those forms and 32 or more distortions. That search had two rounds, whose starts and forms are counted together, repeats included. The second had more and other distortions, and handed up to twice as many forms to r²SCAN. HSE06 relaxed the lowest of them and further starts, with the charge +2, +1, 0, −1 or −2. Each charge's lowest state was then solved again, in every functional, with a free spin and a search for lower electronic states. A charge counts only if it stays at the defect. Its periodic images are removed by this study's own solution of Komsa and Pasquarello's model, with a Gaussian charge and a fitted dipole between layers of calculated permittivity, lined up at the far atoms. As a check, HSE06 relaxed each state again in a cell of twice the area, without that search. A layer's band edges are calculated apart, in the same functional on a k-mesh, and lined up by the potential at its inner atoms. They are the bulk material's, and lack a thin layer's confinement, though a monolayer's are those of the lone sheet. A crystal's have r²SCAN's shift from spin–orbit coupling, which nothing else has, and a glass's lie in the tails of its bands. No energy has vibrations or temperature.", "known_errors": "Against 10 measured levels of dangling bonds at Si and SiC under SiO₂, HSE06 was 0.58 eV off on average (28% of the gap). That failed our check, as it did no better between like cases than predicting no change. On Si its +1/0 levels were on average 0.31 eV too low (28%), and its 0/−1 levels 0.13 eV too high (12%). On SiC those of a C adatom over a second-layer C, which may not be the measured centre, were 2.01 eV too high (62%). Against 46 measured levels of main-group defects in bulk crystals, placed in the middle of such stacks' channels, HSE06 gave a value for 43, and was 0.13 eV off on average (7% of the gap). That missed our marks, but beat predicting no change between like cases. Against 24 measured levels of transition metals placed likewise, HSE06 was 0.18 eV off on average (13% of the gap). That passed our check. Against 7 measured valence offsets of heterojunctions, HSE06 was 0.12 eV off on average (23% of their size). That missed our marks, but beat predicting no change between like cases. HSE06's isotropic hyperfine couplings were a median of 22% from 9 measured ones. That missed our marks, but beat predicting no change between like cases. This stack's HSE06 barrier for holes from In₀.₅Ga₀.₅As into In₀.₅Al₀.₅As, as a mean over its interfaces, is 0.00 eV (1%) over the median of 2 laboratories' measurements. A 4×4 k-mesh moved r²SCAN's formation energies of seven defects by up to 0.03 eV (about 1%) in a stack on Si that is 12 Å wide, and a Si vacancy's by 0.18 eV (about 5%) in one of 11 Å. The search for forms had one round unless the method says two, and it can miss a lower one, above all in a glass. After one round, a harder search put some charge over 0.1 eV lower in r²SCAN in 18 of 70 random defects, by 0.55 eV on average (19% of those formation energies) and up to 1.3. After two, a third round did so in 8 of 50 others, by 0.47 eV on average (23% of those formation energies) and up to 1.0. A state with fewer than two unpaired electrons had our DFT code's light search for lower electronic states, and its standard one lowered none of 180 such states. In 139 defects, VASP's r²SCAN levels on the same structures differed by 0.02 eV on average (0.8% of the first layer's HSE06 gap).", "notes": ["At a level outside the gap of In₀.₅Ga₀.₅As, one of the two charges would in time give its carrier to those bands. It stays at the defect here, since this thin cell's gap is wider or its own atoms hold it."], "conventions": "Edges, levels and orbitals count from each functional's own valence edge of In₀.₅Ga₀.₅As, where that layer comes nearest to the defect. A formation energy has the Fermi level there, and exchanges atoms with fcc Al and grey As. A solid element has its r²SCAN structure, with rVV10 for As, a dense k-mesh, and no spin unless it's Cr, Mn, Fe, Co or Ni. A hybrid's energy for a metal is a doubtful zero, as the program often warned there of an unstable state, and its search lowered Co and Ni by 0.1 to 0.3 eV an atom. Atoms keep their numbers in the clean stack. The near atoms' places count from the defect's centre, with z across the layers. Each is at its periodic image nearest that, so a bond may cross the cell's edge. An IAO charge is an atom's charge in our DFT code's intrinsic atomic orbitals. A distortion includes any shift of whole layers against each other, which so small a cell can exaggerate.", "the_site_in_the_clean_stack_in_HSE06": {"atoms": [{"atom": "As129", "bonds_angstrom": ["Al 2.481", "Al 2.481", "In 2.623", "In 2.625"], "bond_angles_degrees": [104.8, 108.5, 109.7, 109.7, 109.8, 113.9], "iao_charge": -0.29}]}, "band_edges_eV": {"HSE06": {"In₀.₅Ga₀.₅As": {"valence": 0.0, "conduction": 0.51}, "In₀.₅Al₀.₅As": {"valence": -0.22, "conduction": 1.11}}, "HISS": {"In₀.₅Ga₀.₅As": {"valence": 0.0, "conduction": 0.83}, "In₀.₅Al₀.₅As": {"valence": -0.24, "conduction": 1.47}}, "TASK": {"In₀.₅Ga₀.₅As": {"valence": 0.0, "conduction": 0.82}, "In₀.₅Al₀.₅As": {"valence": -0.26, "conduction": 1.62}}, "r²SCAN": {"In₀.₅Ga₀.₅As": {"valence": 0.0, "conduction": 0.19}, "In₀.₅Al₀.₅As": {"valence": -0.22, "conduction": 0.85}}, "G₀W₀ from HSE06, in the bulk crystal, on HSE06's scale, with no like correction to the defect's levels": {"known_error": "G₀W₀'s edges aren't shown to be better than the hybrids'. It has no vertex terms or vibrations, its gap of Si is 1.41 eV, or 26% over the 1.12 measured at room temperature, and a start from r²SCAN made seven crystals' gaps 6 to 15% narrower.", "In₀.₅Ga₀.₅As": {"valence": -0.54, "conduction": 0.13}, "In₀.₅Al₀.₅As": {"valence": -0.81, "conduction": 0.78}}}, "lowest held charges as the Fermi level rises through the gap of In₀.₅Ga₀.₅As": {"HSE06": ["0", "−1"], "HISS": ["+1", "0", "−1"], "TASK": ["0", "−1", "−2"], "r²SCAN": ["0"]}, "charge_transition_levels": [{"charges": "+2/+1", "eV": {"HSE06": -0.33, "HISS": -0.31, "TASK": -0.44}, "against In₀.₅Ga₀.₅As": {"under the valence edge": ["HSE06", "HISS", "TASK"]}, "in_HSE06": {"both_charges_can_be_the_lowest": true, "from the edges of In₀.₅Ga₀.₅As, eV": {"over_valence": -0.33, "under_conduction": 0.85}, "from the edges of In₀.₅Al₀.₅As, eV": {"over_valence": -0.11, "under_conduction": 1.44}, "at the fixed atoms of charge +2": {"vertical_level_eV": -0.13, "relaxation_energy_eV": 0.2}, "eV in a cell of twice the area": -0.37}}, {"charges": "+1/0", "eV": {"HSE06": -0.02, "HISS": 0.09, "TASK": -0.11, "r²SCAN": -0.13}, "against In₀.₅Ga₀.₅As": {"under the valence edge": ["HSE06", "TASK", "r²SCAN"], "in the gap": ["HISS"]}, "in_HSE06": {"both_charges_can_be_the_lowest": true, "from the edges of In₀.₅Ga₀.₅As, eV": {"over_valence": -0.02, "under_conduction": 0.54}, "from the edges of In₀.₅Al₀.₅As, eV": {"over_valence": 0.2, "under_conduction": 1.14}, "at the fixed atoms of charge +1": {"vertical_level_eV": 0.25, "relaxation_energy_eV": 0.27}, "at the fixed atoms of charge 0": {"vertical_level_eV": -0.22, "relaxation_energy_eV": 0.19}, "eV in a cell of twice the area": -0.08}}, {"charges": "0/−1", "eV": {"HSE06": 0.49, "HISS": 0.58, "TASK": 0.35, "r²SCAN": 0.24}, "against In₀.₅Ga₀.₅As": {"in the gap": ["HSE06", "HISS", "TASK"], "over the conduction edge": ["r²SCAN"]}, "in_HSE06": {"both_charges_can_be_the_lowest": true, "mass_weighted_distortion_angstrom_root_u": 5.9, "from the edges of In₀.₅Ga₀.₅As, eV": {"over_valence": 0.49, "under_conduction": 0.02}, "from the edges of In₀.₅Al₀.₅As, eV": {"over_valence": 0.71, "under_conduction": 0.62}, "at the fixed atoms of charge 0": {"vertical_level_eV": 0.78, "relaxation_energy_eV": 0.28}, "at the fixed atoms of charge −1": {"vertical_level_eV": 0.24, "relaxation_energy_eV": 0.25}, "eV in a cell of twice the area": 0.5}}, {"charges": "−1/−2", "eV": {"HSE06": 0.85, "HISS": 1.03, "TASK": 0.8, "r²SCAN": 0.66}, "against In₀.₅Ga₀.₅As": {"over the conduction edge": ["HSE06", "HISS", "r²SCAN"], "in the gap": ["TASK"]}, "in_HSE06": {"both_charges_can_be_the_lowest": true, "from the edges of In₀.₅Ga₀.₅As, eV": {"over_valence": 0.85, "under_conduction": -0.34}, "from the edges of In₀.₅Al₀.₅As, eV": {"over_valence": 1.08, "under_conduction": 0.26}, "at the fixed atoms of charge −1": {"vertical_level_eV": 1.08, "relaxation_energy_eV": 0.23}, "at the fixed atoms of charge −2": {"vertical_level_eV": 0.63, "relaxation_energy_eV": 0.23}, "eV in a cell of twice the area": 0.85}}], "U = E(q+1) + E(q−1) − 2E(q), in eV, by q": {"+1": {"HSE06": 0.31, "HISS": 0.4, "TASK": 0.33}, "0": {"HSE06": 0.52, "HISS": 0.49, "TASK": 0.46, "r²SCAN": 0.37}, "−1": {"HSE06": 0.36, "HISS": 0.45, "TASK": 0.45, "r²SCAN": 0.41}}, "charge_states": [{"charge": "+2", "formation_energy_eV": {"HSE06": 3.64, "HISS": 3.79}, "in_HSE06": {"net_spin_moment_mu_B": 0, "atoms": [{"atom": "Al193", "bonds_angstrom": {"Al126": 2.519, "Al141": 2.783, "In121": 2.839}, "bond_angles_degrees": [101.9, 116.3, 129.6], "iao_charge": 0.07}], "new_bonds_angstrom": {"In121–Al193": 2.84, "Al126–Al193": 2.52, "Al141–Al193": 2.78}, "largest_move_of_a_host_atom_angstrom": {"within 5 Å": 0.42, "beyond": 0.14}, "localised_orbitals": [{"eV": -0.1, "spin": "both", "filling": 0.0, "share_on_the_near_atoms": 0.69, "largest_shares": {"Al193": 0.23, "Al141": 0.11, "In121": 0.09, "As149": 0.07}}, {"eV": 0.27, "spin": "both", "filling": 0.0, "share_on_the_near_atoms": 0.73, "largest_shares": {"Al193": 0.24, "In138": 0.19, "As146": 0.07, "As113": 0.06}}], "included_correction_for_periodic_images_eV": 0.12, "near_atoms_angstrom": {"Al193": [-0.02, 0.0, -0.11], "Al126": [1.16, 1.66, -1.59], "Al141": [1.04, -1.8, 1.73], "In121": [-2.06, -1.55, -1.33], "In138": [-2.19, 1.52, 1.62], "As149": [2.29, -0.03, 2.87], "As133": [2.34, -2.92, -0.02], "As117": [2.44, 0.06, -2.99], "As134": [2.45, 3.03, -0.02], "As113": [-0.32, -2.83, -2.85], "As146": [-0.33, 2.88, 2.86], "As114": [-0.32, 3.04, -3.0], "As145": [-0.45, -3.11, 3.07], "In140": [3.95, 1.47, 1.45], "In123": [3.98, -1.42, -1.49], "As136": [-3.55, 2.97, -0.05], "Al109": [1.04, -1.4, -4.41]}}, "change of HSE06's formation energy in a cell of twice the area, eV": 0.11}, {"charge": "+1", "formation_energy_eV": {"HSE06": 3.31, "HISS": 3.48, "r²SCAN": 3.43}, "in_HSE06": {"net_spin_moment_mu_B": 1, "atoms": [{"atom": "Al193", "bonds_angstrom": {"Al126": 2.519, "Al141": 2.673, "In121": 2.765, "In138": 2.953}, "bond_angles_degrees": [84.5, 105.8, 106.8, 111.1, 115.1, 125.6], "iao_charge": -0.02}], "new_bonds_angstrom": {"In121–Al193": 2.77, "Al126–Al193": 2.52, "In138–Al193": 2.95, "Al141–Al193": 2.67}, "largest_move_of_a_host_atom_angstrom": {"within 5 Å": 0.29, "beyond": 0.14}, "hirshfeld_spins": {"Al193": 0.26, "Al141": 0.18, "As133": 0.07, "As149": 0.06}, "hyperfine_couplings_MHz": [{"atom": "In121", "isotope": "In-115", "isotropic": 149.0, "principal_values": [124.2, 128.2, 194.6]}, {"atom": "As149", "isotope": "As-75", "isotropic": 56.2, "principal_values": [33.0, 34.9, 100.8]}, {"atom": "Al141", "isotope": "Al-27", "isotropic": 54.0, "principal_values": [30.4, 31.3, 100.3]}, {"atom": "As133", "isotope": "As-75", "isotropic": 49.9, "principal_values": [24.6, 26.6, 98.6]}], "localised_orbitals": [{"eV": 0.24, "spin": "down", "filling": 0.0, "share_on_the_near_atoms": 0.75, "largest_shares": {"Al193": 0.24, "Al141": 0.16, "In121": 0.06, "As149": 0.06}}, {"eV": 0.38, "spin": "up", "filling": 0.0, "share_on_the_near_atoms": 0.7, "largest_shares": {"Al193": 0.22, "In138": 0.16, "As146": 0.08, "As113": 0.08}}, {"eV": 0.45, "spin": "down", "filling": 0.0, "share_on_the_near_atoms": 0.71, "largest_shares": {"Al193": 0.22, "In138": 0.17, "As146": 0.08, "In121": 0.07}}], "included_correction_for_periodic_images_eV": 0.04, "near_atoms_angstrom": {"Al193": [-0.05, 0.01, -0.06], "Al126": [1.16, 1.63, -1.57], "Al141": [1.11, -1.67, 1.66], "In121": [-2.13, -1.36, -1.25], "In138": [-2.19, 1.37, 1.46], "As149": [2.39, -0.04, 2.96], "As133": [2.39, -2.97, 0.01], "As117": [2.44, 0.05, -2.98], "As134": [2.45, 3.02, -0.01], "As113": [-0.37, -2.76, -2.77], "As146": [-0.36, 2.79, 2.79], "As114": [-0.32, 3.03, -2.97], "As145": [-0.38, -3.05, 3.02], "In140": [3.96, 1.46, 1.46], "In123": [3.97, -1.44, -1.47], "As136": [-3.57, 2.96, -0.06], "Al109": [1.01, -1.41, -4.38]}}, "change of HSE06's formation energy in a cell of twice the area, eV": 0.08}, {"charge": "0", "formation_energy_eV": {"HSE06": 3.28, "HISS": 3.58, "r²SCAN": 3.3}, "in_HSE06": {"net_spin_moment_mu_B": 0, "atoms": [{"atom": "Al193", "bonds_angstrom": {"Al126": 2.501, "Al141": 2.503, "In121": 2.757, "In138": 2.861}, "bond_angles_degrees": [78.0, 108.7, 109.0, 109.7, 110.1, 129.4], "iao_charge": -0.13}], "new_bonds_angstrom": {"In121–Al193": 2.76, "Al126–Al193": 2.5, "In138–Al193": 2.86, "Al141–Al193": 2.5}, "largest_move_of_a_host_atom_angstrom": {"within 5 Å": 0.42, "beyond": 0.21}, "localised_orbitals": [{"eV": 0.77, "spin": "both", "filling": 0.0, "share_on_the_near_atoms": 0.68, "largest_shares": {"Al193": 0.2, "In138": 0.14, "In121": 0.1, "As113": 0.08}}], "included_correction_for_periodic_images_eV": 0.0, "near_atoms_angstrom": {"Al193": [0.0, 0.0, 0.0], "Al126": [1.06, 1.63, -1.58], "Al141": [1.08, -1.6, 1.6], "In121": [-2.17, -1.21, -1.2], "In138": [-2.2, 1.27, 1.32], "As117": [2.42, 0.06, -2.95], "As113": [-0.39, -2.71, -2.71], "As134": [2.43, 2.98, -0.03], "As133": [2.42, -3.01, 0.06], "As146": [-0.37, 2.72, 2.74], "As149": [2.45, -0.09, 3.01], "As145": [-0.33, -3.05, 3.01], "As114": [-0.34, 3.07, -3.0], "In123": [3.93, -1.46, -1.43], "In140": [3.94, 1.44, 1.48], "As136": [-3.6, 2.96, -0.07], "Al109": [0.99, -1.39, -4.34]}}, "change of HSE06's formation energy in a cell of twice the area, eV": 0.02}, {"charge": "−1", "formation_energy_eV": {"HSE06": 3.77, "HISS": 4.16, "r²SCAN": 3.54}, "in_HSE06": {"net_spin_moment_mu_B": 1, "atoms": [{"atom": "Al193", "bonds_angstrom": {"Al126": 2.491, "Al141": 2.494, "In121": 2.628, "In138": 2.706}, "bond_angles_degrees": [91.2, 109.2, 109.5, 110.0, 110.0, 122.5], "iao_charge": -0.28}], "new_bonds_angstrom": {"In121–Al193": 2.63, "Al126–Al193": 2.49, "In138–Al193": 2.71, "Al141–Al193": 2.49}, "largest_move_of_a_host_atom_angstrom": {"within 5 Å": 0.24, "beyond": 0.09}, "hirshfeld_spins": {"Al193": 0.22, "In138": 0.21, "In121": 0.09, "As146": 0.08}, "hyperfine_couplings_MHz": [{"atom": "In138", "isotope": "In-115", "isotropic": 1155.7, "principal_values": [1057.5, 1064.5, 1345.1]}, {"atom": "In121", "isotope": "In-115", "isotropic": 714.9, "principal_values": [674.7, 688.1, 781.9]}, {"atom": "As146", "isotope": "As-75", "isotropic": 142.7, "principal_values": [112.7, 115.3, 200.1]}, {"atom": "As113", "isotope": "As-75", "isotropic": 130.4, "principal_values": [104.7, 106.3, 180.4]}], "localised_orbitals": [{"eV": 0.04, "spin": "down", "filling": 1.0, "share_on_the_near_atoms": 0.69, "largest_shares": {"Al193": 0.2, "Al126": 0.15, "In121": 0.06, "As117": 0.05}}, {"eV": 0.1, "spin": "up", "filling": 1.0, "share_on_the_near_atoms": 0.71, "largest_shares": {"Al193": 0.2, "Al141": 0.15, "As133": 0.06, "As149": 0.05}}, {"eV": 0.18, "spin": "down", "filling": 1.0, "share_on_the_near_atoms": 0.73, "largest_shares": {"Al193": 0.2, "Al141": 0.15, "In121": 0.07, "As149": 0.06}}, {"eV": 0.26, "spin": "up", "filling": 1.0, "share_on_the_near_atoms": 0.72, "largest_shares": {"Al193": 0.2, "In138": 0.14, "In121": 0.09, "As113": 0.08}}, {"eV": 1.07, "spin": "down", "filling": 0.0, "share_on_the_near_atoms": 0.74, "largest_shares": {"Al193": 0.2, "In138": 0.18, "In121": 0.08, "As146": 0.07}}], "included_correction_for_periodic_images_eV": 0.02, "near_atoms_angstrom": {"Al193": [-0.18, 0.01, 0.01], "Al126": [1.01, 1.56, -1.53], "Al141": [1.03, -1.53, 1.56], "In121": [-2.04, -1.31, -1.3], "In138": [-2.05, 1.37, 1.41], "As117": [2.38, 0.02, -2.95], "As134": [2.39, 2.98, -0.02], "As133": [2.38, -3.0, 0.05], "As149": [2.42, -0.05, 3.01], "As113": [-0.39, -2.85, -2.83], "As146": [-0.36, 2.87, 2.87], "As114": [-0.35, 3.04, -2.98], "As145": [-0.34, -3.03, 3.0], "In123": [3.92, -1.47, -1.43], "In140": [3.93, 1.46, 1.48], "As136": [-3.58, 2.95, -0.02], "Al109": [0.99, -1.46, -4.36]}}, "change of HSE06's formation energy in a cell of twice the area, eV": 0.03}, {"charge": "−2", "formation_energy_eV": {"HSE06": 4.63, "HISS": 5.19, "r²SCAN": 4.2}, "in_HSE06": {"net_spin_moment_mu_B": 0, "atoms": [{"atom": "Al193", "bonds_angstrom": {"Al141": 2.473, "Al126": 2.474, "In138": 2.562, "In121": 2.568}, "bond_angles_degrees": [99.4, 107.5, 108.2, 109.8, 110.8, 119.2], "iao_charge": -0.41}], "new_bonds_angstrom": {"In121–Al193": 2.57, "Al126–Al193": 2.47, "In138–Al193": 2.56, "Al141–Al193": 2.47}, "largest_move_of_a_host_atom_angstrom": {"within 5 Å": 0.14, "beyond": 0.06}, "localised_orbitals": [{"eV": 0.35, "spin": "both", "filling": 1.0, "share_on_the_near_atoms": 0.72, "largest_shares": {"Al193": 0.21, "Al126": 0.18, "In121": 0.06, "As134": 0.05}}, {"eV": 0.5, "spin": "both", "filling": 1.0, "share_on_the_near_atoms": 0.75, "largest_shares": {"Al193": 0.21, "Al141": 0.15, "In121": 0.1, "As149": 0.06}}, {"eV": 0.67, "spin": "both", "filling": 1.0, "share_on_the_near_atoms": 0.76, "largest_shares": {"Al193": 0.2, "In138": 0.18, "As146": 0.08, "In121": 0.06}}], "included_correction_for_periodic_images_eV": 0.11, "near_atoms_angstrom": {"Al193": [-0.25, 0.02, 0.04], "Al126": [0.98, 1.5, -1.51], "Al141": [1.01, -1.53, 1.49], "In121": [-1.9, -1.38, -1.35], "In138": [-1.93, 1.4, 1.41], "As134": [2.36, 2.97, -0.01], "As117": [2.38, 0.0, -2.96], "As149": [2.38, -0.04, 2.99], "As133": [2.38, -3.03, 0.03], "As113": [-0.37, -2.95, -2.92], "As146": [-0.38, 2.96, 2.95], "As114": [-0.35, 3.02, -2.97], "As145": [-0.34, -3.01, 2.99], "In123": [3.92, -1.48, -1.43], "In140": [3.91, 1.46, 1.48], "As136": [-3.59, 2.94, 0.03], "Al109": [1.0, -1.5, -4.37]}}, "change of HSE06's formation energy in a cell of twice the area, eV": 0.02}], "charges_tried_and_not_held": {"r²SCAN": {"+4": "a hole lay in the stack's own filled states, wholly or in part", "+3": "a hole lay in the stack's own filled states, wholly or in part", "+2": "a hole lay in the stack's own filled states, wholly or in part"}}, "agreement_of_the_functionals": {"formation_energies_of_one_sign": "5 of 5"}, "run_times": ["r²SCAN relaxation in our DFT code (192 atoms): 98 s on 16 vCPUs (AMD EPYC).", "search of the defect's forms with the learned potential PET-MAD, 2 runs (192 atoms): 90 to 112 s each on 16 vCPUs (AMD EPYC, Intel Xeon).", "r²SCAN single point with a search for lower states in our DFT code (192 atoms): 137 s on 32 vCPUs (AMD EPYC).", "r²SCAN rough single points on the proposed forms in our DFT code, 4 runs (192 atoms): 65 to 306 s each on 16 vCPUs (Intel Xeon 6975P-C).", "r²SCAN relaxation in our DFT code, 34 runs (192 atoms): 13 to 48 s each on one H100.", "relaxations with a learned potential, and not DFT, 8 runs (192 atoms): 4 to 12 s each on one shared H100.", "r²SCAN single point with a search for lower states in our DFT code, 4 runs (192 atoms): 21 to 32 s each on one H100.", "HSE06 relaxation in our DFT code (192 atoms): 211 s on 32 vCPUs (AMD EPYC).", "HSE06 single point with a search for lower states in our DFT code (192 atoms): 59 s on one H200.", "HSE06 relaxation in our DFT code, 11 runs (192 to 384 atoms): 21 to 158 s each on one H100.", "HSE06 single point with a search for lower states in our DFT code, 12 runs (192 atoms): 61 to 126 s each on one H100.", "HISS single point with a search for lower states in our DFT code, 6 runs (192 atoms): 80 to 199 s each on one H100.", "TASK single point with a search for lower states in our DFT code, 5 runs (192 atoms): 18 to 49 s each on one H100.", "TASK single point with a search for lower states in our DFT code (192 atoms): 144 s on 32 vCPUs (AMD EPYC)."]}